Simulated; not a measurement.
{"formula": "TiCr2", "space_group": "P6_3/mmc", "property": "the elastic constants, and the bulk, shear and Young's moduli", "method": {"name": "small strains, starting from the crystal as relaxed in r²SCAN+D3", "program": "our DFT code", "run_in": "r²SCAN+D3", "as_run": ["Our DFT code strained the relaxed crystal, in r²SCAN+D3."], "in_general": "The cell is strained slightly along each independent direction, its atoms are relaxed, and the elastic constants are read from the stresses, in the ground state's own method and magnetic order. The moduli are Hill's means for a dense polycrystal at 0 K. They say how a perfect crystal gives at first, and nothing of when it yields or breaks. Our DFT code, VASP or ABINIT gives the forces and stresses, and our own scripts fit the constants to them. Outside our DFT code they also relax the atoms, and they correct VASP's stress for its cutoff."}, "notes": ["Our DFT code strained the relaxed crystal, in r²SCAN+D3."], "values": {"bulk_modulus_in_GPa": 218, "shear_modulus_in_GPa": 76, "Young's_modulus_in_GPa": 205}, "structure": {"cell": {"a": 4.833, "c": 7.744}, "sites": [["Ti", "4f", "1/3", "2/3", 0.0604], ["Cr", "2a", 0, 0, 0], ["Cr", "6h", 0.8301, 0.6602, 0.25]], "relaxed_in": "r²SCAN+D3", "starting_structure": "a measured one from the Crystallography Open Database"}, "notes_on_the_results": {"notes": ["Elastic constants in GPa (atoms relaxed under strains of about 2%, x along a and y in the plane of a and b): C₁₁ = 344, C₁₂ = 154, C₁₃ = 162, C₃₃ = 317, C₄₄ = 59.5.", "A polycrystal, by Hill's mean: bulk modulus 218 GPa, shear modulus 76.2 GPa, Young's modulus 205 GPa, Poisson's ratio 0.34."]}, "run_times": {"this_calculation": ["Our DFT code, r²SCAN+D3 relaxation in a fixed cell for the elastic constants, 4 runs (12 atoms, 1,764 k-points): from 34 s (3 steps) to 4.3 min (4 steps) on 16 vCPUs, summing to 7.9 min."]}}